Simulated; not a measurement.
{"formula": "SrCa3Au2", "space_group": "C2/m", "property": "plasma frequency and Fermi velocity", "method": {"name": "r²SCAN", "program": "The DFT code and BoltzTraP2 26.3.1", "known_error": "In our tests on 28 metals, its plasma frequencies missed the measured ones by 13% in the median and were mostly too high, most of all in the magnets Fe and FeSn, at 1.7 and 2.6 times the measured."}, "notes": ["BoltzTraP2 interpolated the bands from 3222 irreducible k-points. The sums over the Fermi surface are at 300 K, without spin–orbit coupling. The plasma frequency is Drude's, unscreened. All electrons are taken to have one mean free path λ, which isn't calculated. Correlations that make electrons heavier are left out."], "caution": "The crystal's structure or ground state is in some doubt; see the notes after the results.", "values": {"plasma_frequency_eV": 2.75, "rms_fermi_velocity_1e5_m_per_s": 3.74, "resistivity_times_mean_free_path_1e-16_ohm_m2": 26.6, "lowest_plasma_frequency_eV": 2.62, "highest_plasma_frequency_eV": 2.99, "resistivity_times_mean_free_path_along_best_axis_1e-16_ohm_m2": 22.6, "resistivity_times_mean_free_path_along_worst_axis_1e-16_ohm_m2": 29.8}, "structure": {"cell": {"a": 18.721, "b": 4.113, "c": 10.46, "beta": 107.73}, "sites": [["Sr", "4i", 0.1117, 0, 0.1345], ["Ca", "4i", 0.0358, 0, 0.6804], ["Ca", "4i", 0.3136, 0, 0.1309], ["Ca", "4i", 0.3341, 0, 0.5032], ["Au", "4i", 0.2417, 0, 0.7135], ["Au", "4i", 0.4722, 0, 0.1167]], "relaxed_in": "r²SCAN", "starting_structure": "a calculated one from the Alexandria database"}, "ground_state": {"method": "r²SCAN", "program": "dft", "energy_above_hull_meV_per_atom": 57, "magnetic_order": "none"}, "notes_on_the_results": {"notes": ["The plasma frequency is 2.99 eV at 7° from c and 2.62 across that direction, with a root mean square of 2.75. On their own k-mesh, these sums have 0.66 states per eV and atom at the Fermi level.", "The resistivity times λ is 22.6 × 10⁻¹⁶ Ω m² at 7° from c, 28.5 along b and 29.8 at 7° from the normal to the bc plane, with a harmonic mean of 26.6.", "The remaining notes are on the crystal's structure and ground state.", "The crystal's relaxation moved far from the starting structure.", "Another structure of this formula, one built by analogy with a form of SrCa₃Cd₂, in space group Pmc2_1, lies 46 meV per atom below the crystal."]}, "run_times": {"this_property": ["r²SCAN single point with band energies, 11 runs (12 atoms, 120 k-points): from 11 s (bands at 148 k-points) to 91 s (bands at 1,074 k-points) on 16 vCPUs, summing to 8.2 min.", "BoltzTraP2, band interpolation and Boltzmann transport, 4 runs (12 atoms, 8 bands): from 3 s (64 irreducible k-points) to 7 s (1,130 irreducible k-points) on 4 vCPUs (Intel Xeon), summing to 17 s.", "BoltzTraP2, band interpolation and Boltzmann transport (12 atoms, 8 bands, 3,222 irreducible k-points): 21 s on 32 vCPUs (AMD EPYC).", "Together these used 2.4 vCPU-hours."]}}